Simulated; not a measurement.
{"formula": "InTaO4", "space_group": "I4_1md", "property": "Bader charges", "method": {"name": "r²SCAN, with Bader's analysis of the density", "program": "our DFT code", "known_error": "In our tests on over 100 crystals, our DFT code's and VASP's mean charges of an element differed by 0.01 e in the median, and by about 0.3 e at most, in perchlorates, where our DFT code's match a calculation with all the electrons."}, "notes": ["Sites are numbered by element in the order of the structure's list, and are given only where an element's atoms differ by 0.05 e or more.", "A Bader charge is not an oxidation state: in a salt it's usually smaller, and in an alloy it also counts how the atoms share the space.", "Our own script averages the atoms' charges, and gives any maximum of the density on a bond between two like atoms of a non-metal or metalloid to those atoms.", "The values leave out spin–orbit coupling.", "The remaining notes are on the crystal's structure and ground state.", "In a wide-gap oxide of Ti, V, Nb, Ta, Mo or W, the gap in r²SCAN is typically 0 to 15% below the measured edge of absorption, by our tests."], "caution": "The crystal's structure or ground state is in some doubt; see the notes after the results.", "values": {"mean_charges_e": {"In": 2.05, "Ta": 3.06, "O": -1.28}, "charges_of_unlike_sites_e": {"O1": -1.25, "O2": -1.31}, "mean_basin_volumes_Å3": {"In": 11.5, "Ta": 9.1, "O": 13.3}}, "structure": {"cell": {"a": 6.779, "c": 6.429}, "sites": [["In", "4a", 0, 0, 0], ["Ta", "4a", 0, 0, 0.4913], ["O", "8b", 0, 0.1941, 0.2743], ["O", "8b", 0, 0.1989, 0.7317]], "relaxed_in": "r²SCAN", "starting_structure": "a calculated one from the Alexandria database"}, "ground_state": {"method": "r²SCAN", "program": "our DFT code", "energy_above_hull_meV_per_atom": 64, "magnetic_order": "none"}, "notes_on_the_results": {"notes": ["The remaining notes are on the crystal's structure and ground state.", "The crystal lies 64 meV per atom above another structure of this formula, a measured one (COD 4329321) in space group P2/c."]}, "run_times": {"this_property": ["Our DFT code, r²SCAN single point with Bader charges (12 atoms, 256 k-points): 18 s on 4 vCPUs (AMD EPYC)."]}}